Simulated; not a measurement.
{"formula": "LaPSe4", "space_group": "P2_1/m", "property": "electric field gradients and quadrupole couplings", "method": {"name": "r²SCAN+rVV10", "program": "dft", "known_error": "In our tests on 74 crystals, 83 quadrupole couplings of various elements lay typically 10% from the measured ones, and within 25% four times in five, though small ones can be far off."}, "notes": ["The gradients are for atoms at rest. Vzz is the tensor's principal value of largest size. A coupling is the size of eQVzz/h, for the isotope's tabulated quadrupole moment Q (Stone, IAEA, INDC(NDS)-0833, 2021). A site's number counts its element's sites in the structure's order.", "The remaining notes are on the crystal's structure and ground state.", "The gap in r²SCAN+rVV10 is typically 20 to 30% too narrow, by our tests."], "caution": "The crystal's structure or ground state is in some doubt; see the notes after the results.", "values": {"sites": {"La": {"Vzz_1e21_V_per_m2": -7.86, "asymmetry": 0.76, "Vzz_axis": "at 26° to its shortest bond (to Se)", "isotope": "139La", "quadrupole_coupling_size_MHz": 39.2, "highest_NQR_line_MHz": 7.87}, "P": {"Vzz_1e21_V_per_m2": -1.74, "asymmetry": 0.69}, "Se1": {"Vzz_1e21_V_per_m2": 46.6, "asymmetry": 0.12}, "Se2": {"Vzz_1e21_V_per_m2": 41.1, "asymmetry": 0.07}, "Se3": {"Vzz_1e21_V_per_m2": 41.9, "asymmetry": 0.05}}}, "structure": {"cell": {"a": 6.877, "b": 6.819, "c": 7.355, "beta": 93.87}, "sites": [["La", "2e", 0.2149, 0.25, 0.435], ["P", "2e", 0.705, 0.25, 0.2842], ["Se", "2e", 0.4435, 0.25, 0.1047], ["Se", "2e", 0.6469, 0.25, 0.5808], ["Se", "4f", 0.1039, 0.0037, 0.7639]], "relaxed_in": "r²SCAN+rVV10", "starting_structure": "a calculated one from the Open Quantum Materials Database"}, "ground_state": {"method": "r²SCAN+rVV10", "program": "dft", "energy_above_hull_meV_per_atom": 37, "magnetic_order": "none"}, "notes_on_the_results": {"notes": ["The remaining notes are on the crystal's structure and ground state.", "The crystal's relaxation began in space group P-1 with 12 atoms in the primitive cell, and ended within 0.03 Å of the higher symmetry of space group P2_1/m.", "The crystal lies 37 meV per atom above another structure of this formula, one built by analogy with a form of LaPS₄, in space group I4_1/acd."]}, "run_times": {"this_property": ["r²SCAN+rVV10 single point with electric field gradients (12 atoms, 120 k-points): 16 s on 16 vCPUs (AMD EPYC)."]}}